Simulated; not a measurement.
{"formula": "RbAuPuS3", "space_group": "Cmcm", "property": "band gap", "method": {"name": "HSE06, without phonons or spin–orbit coupling", "program": "dft", "known_error": "We have no test on such magnets, and in our tests on four magnetic dioxides of actinides HSE06 missed the measured gap by 0.3 eV on average."}, "notes": ["Whether the gap is direct is judged in the zone of the magnetic cell, which is twice as large as the crystal's primitive cell and folds its bands.", "Spin–orbit coupling, which is left out, splits a partly filled f shell, and may change this gap markedly.", "The remaining notes are on the crystal's structure and ground state.", "A partly filled 5f shell has several states in r²SCAN, and a calculation can end in one that is up to 0.1 eV per atom above the lowest, with another gap and another ranking of the magnetic orders.", "r²SCAN puts the filled 5f levels of plutonium too high and the empty ones too low, so the real gap may be much wider than r²SCAN's.", "r²SCAN+rVV10 can choose the wrong magnetic order, or give one to a crystal that really has none."], "caution": "The crystal's structure or ground state is in some doubt; see the notes after the results.", "values": {"band_gap_eV": 1.35, "gap_type": "indirect", "least_direct_gap_eV": 1.43, "band_gap_with_spin_orbit_eV": null}, "structure": {"cell": {"a": 4.09, "b": 14.435, "c": 10.345}, "sites": [["Rb", "4c", 0, 0.2622, 0.25], ["Au", "4c", 0, 0.5609, 0.25], ["Pu", "4a", 0, 0, 0], ["S", "4c", 0, 0.9438, 0.25], ["S", "8f", 0, 0.3775, 0.536]], "relaxed_in": "r²SCAN+rVV10", "starting_structure": "a calculated one from the Alexandria database"}, "ground_state": {"method": "r²SCAN+rVV10", "program": "dft", "energy_above_hull_meV_per_atom": 0, "band_gap_eV": 0.27, "band_gap_with_spin_orbit_eV": 0.24, "magnetic_order": "antiferromagnetic", "kind_of_order_is_decided_in_this_method": false}, "notes_on_the_results": {"notes": ["HSE06 with spin–orbit coupling isn't set up here for magnets. The change that the coupling makes in r²SCAN+rVV10 would leave a gap of 1.32 eV, but what it does to this partly filled shell there needn't hold in HSE06.", "The remaining notes are on the crystal's structure and ground state.", "The ground state's moments on plutonium are the spins alone, without the orbital moments that spin–orbit coupling brings. The real moments on plutonium, and their order, may be quite different, or they may vanish.", "The magnetic order is undecided, since the lowest states are too close to rank with confidence."]}, "run_times": {"this_property": ["HSE06 single point with band energies, 2 runs (24 atoms, 12 k-points, bands at 5 k-points, spin-polarised): 8.8 to 16 min each on 32 vCPUs (Intel Xeon).", "PBEsol+U single point, 2 runs (24 atoms, 6 k-points, spin-polarised): 24 to 27 s each on 4 vCPUs.", "PBEsol+U single point (24 atoms, 6 k-points, spin-polarised): 26 s on 16 vCPUs (AMD EPYC).", "PBEsol+U search for the lowest filling of the orbitals (24 atoms, 6 k-points, spin-polarised, light settings): 3.1 min on 4 vCPUs (Intel Xeon).", "Together these used 14 vCPU-hours."]}}